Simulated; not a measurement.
{"formula": "LiGeBO4", "space_group": "I-4", "property": "phonon spectrum", "method": {"name": "harmonic phonons by finite displacements in r²SCAN", "program": "The DFT code for the forces and phonopy 4.13 for the interpolation, with our own scripts for the force constants and sums", "known_error": "In our tests of r²SCAN on insulators without moments, the highest optical frequency at Γ, without any longitudinal shift, was typically 1.3% from the measured one (91 crystals) and the entropy at 298 K 1.2% (62), with nine in ten within about 6 and 4%, but one soft polar mode was 30% too low."}, "notes": ["The force constants are from frozen waves at 10 distinct wavevectors, on a superlattice that is at least 12 Å across.", "The LO–TO splitting is from Born charges and ε∞ found by perturbation theory with r²SCAN.", "The optical frequencies at Γ are without the shift of the longitudinal modes.", "The sums over the modes are given whether or not the crystal survives to each temperature, and leave out anharmonicity and thermal expansion.", "An instability between the calculated wavevectors could be missed, as could a weak one to a uniform strain.", "The Debye temperature is that of a Debye spectrum with the same mean frequency, and can lie far from the usual one, which rests on the sound waves.", "The dispersion's lines are in the reciprocal axes of the conventional cell, and run from Γ up to the wave that doubles the primitive cell. A point with * is interpolated, which is least sure for the lowest branches, and can make a real mode imaginary. At ζ = 0 the longitudinal modes have their shift for that direction.", "Wavevectors q are in the reciprocal axes of the conventional cell.", "The remaining notes are on the crystal's structure and ground state.", "The gap in r²SCAN is typically 20 to 30% too narrow, by our tests."], "structure": {"cell": {"a": 4.496, "c": 6.909}, "sites": [["Li", "2a", 0, 0, 0], ["Ge", "2b", 0, 0, 0.5], ["B", "2c", 0, 0.5, 0.25], ["O", "8g", 0.1706, 0.287, 0.3679]], "relaxed_in": "r²SCAN", "starting_structure": "a measured one from the Crystallography Open Database"}, "values": {"has_imaginary_modes": false, "highest_frequency_cm-1": 1095, "optical_frequencies_at_gamma_cm-1": [242, 242, 308, 375, 414, 420, 420, 474, 474, 532, 602, 750, 801, 801, 904, 917, 924, 924], "highest_longitudinal_frequency_at_gamma_cm-1": 1095, "frequencies_at_zone_boundary_cm-1": {"q = (1/2, 0, 1/2)": [94, 128, 209, 237, 269, 293, 338, 384, 402, 442, 461, 491, 563, 582, 757, 789, 806, 917, 930, 960, 1070], "q = (0, 0, 1)": [136, 136, 180, 248, 248, 298, 343, 376, 376, 486, 491, 491, 533, 584, 739, 793, 793, 945, 974, 974, 1069], "q = (1/2, 1/2, 0)": [144, 149, 208, 210, 269, 287, 288, 384, 425, 451, 460, 469, 569, 611, 764, 773, 793, 925, 945, 958, 1056]}, "dispersion_cm-1": {"(ζ, 0, 0)": {"ζ = 0": [0, 0, 0, 242, 255, 308, 375, 414, 420, 426, 474, 532, 537, 602, 750, 801, 810, 904, 917, 924, 1095], "ζ = 1/4*": [77, 81, 118, 240, 246, 312, 362, 396, 409, 428, 481, 517, 546, 597, 755, 794, 805, 908, 918, 944, 1086], "ζ = 1/2": [124, 152, 180, 240, 253, 274, 336, 385, 409, 439, 482, 493, 564, 582, 755, 782, 801, 922, 936, 967, 1069], "ζ = 3/4*": [134, 161, 186, 241, 246, 287, 325, 383, 402, 464, 477, 498, 552, 577, 740, 790, 797, 938, 961, 978, 1064], "ζ = 1": [136, 136, 180, 248, 248, 298, 343, 376, 376, 486, 491, 491, 533, 584, 739, 793, 793, 945, 974, 974, 1069]}, "(ζ, ζ, 0)": {"ζ = 0": [0, 0, 0, 242, 255, 308, 375, 414, 420, 426, 474, 532, 537, 602, 750, 801, 810, 904, 917, 924, 1095], "ζ = 1/8*": [56, 60, 87, 237, 254, 311, 367, 398, 420, 423, 473, 531, 543, 603, 751, 799, 805, 907, 915, 933, 1090], "ζ = 1/4": [103, 113, 153, 231, 250, 310, 345, 377, 414, 426, 471, 519, 556, 605, 755, 791, 798, 916, 920, 948, 1078], "ζ = 3/8*": [133, 146, 186, 225, 250, 298, 314, 378, 418, 431, 467, 494, 566, 609, 760, 779, 794, 922, 934, 958, 1063], "ζ = 1/2": [144, 149, 208, 210, 269, 287, 288, 384, 425, 451, 460, 469, 569, 611, 764, 773, 793, 925, 945, 958, 1056]}, "(0, 0, ζ)": {"ζ = 0": [0, 0, 0, 242, 242, 309, 414, 420, 420, 474, 474, 479, 532, 603, 755, 801, 801, 917, 924, 924, 1079], "ζ = 1/4*": [55, 55, 77, 241, 241, 297, 411, 414, 414, 477, 477, 478, 538, 598, 752, 800, 800, 921, 931, 931, 1078], "ζ = 1/2": [100, 100, 146, 241, 241, 271, 396, 400, 400, 480, 483, 483, 543, 587, 746, 797, 797, 931, 949, 949, 1074], "ζ = 3/4*": [128, 128, 180, 244, 244, 272, 369, 384, 384, 484, 489, 489, 538, 584, 741, 794, 794, 941, 966, 966, 1071], "ζ = 1": [136, 136, 180, 248, 248, 298, 343, 376, 376, 486, 491, 491, 533, 584, 739, 793, 793, 945, 974, 974, 1069]}}, "density_of_states": {"bin_width_cm-1": 100, "percent_of_modes": [2, 12, 14, 10, 18, 10, 1, 12, 2, 14, 5]}, "mean_frequency_cm-1": 530, "mean_frequency_by_element_cm-1": {"Li": 392, "Ge": 304, "B": 839, "O": 544}, "debye_temperature_of_the_mean_frequency_K": 1017, "widest_gap_cm-1": 128, "branch_groups": [{"branches": 14, "range_cm-1": [0, 611], "kinetic_energy_percent": {"O": 55, "Li": 21, "Ge": 19}}, {"branches": 1, "range_cm-1": [739, 764], "kinetic_energy_percent": {"O": 78, "B": 14}}, {"branches": 2, "range_cm-1": [773, 810], "kinetic_energy_percent": {"O": 86}}, {"branches": 3, "range_cm-1": [904, 978], "kinetic_energy_percent": {"B": 51, "O": 47}}, {"branches": 1, "range_cm-1": [1055, 1095], "kinetic_energy_percent": {"B": 63, "O": 35}}], "zero_point_energy_meV_per_atom": 98.5, "vibrational_free_energy_meV_per_atom": {"50 K": 98, "100 K": 98, "200 K": 93, "298 K": 83, "600 K": 22, "1000 K": -110}, "vibrational_entropy_J_per_K_mol_atoms": {"50 K": 0.5, "100 K": 2.3, "200 K": 7.4, "298 K": 12.6, "600 K": 25.5, "1000 K": 37.0}, "isochoric_heat_capacity_J_per_K_mol_atoms": {"50 K": 1.3, "100 K": 4.5, "200 K": 10.7, "298 K": 15.1, "600 K": 21.3, "1000 K": 23.5}, "isochoric_specific_heat_at_298_K_J_per_g_K": 0.687, "mean_on_site_force_constant_N_per_m": {"Li": 67, "Ge": 606, "B": 492, "O": 346}, "rms_displacement_along_one_axis_at_298_K_Å": {"Li": 0.108, "Ge": 0.062, "B": 0.069, "O": 0.077}, "rms_displacement_along_one_axis_at_0_K_Å": {"Li": 0.083, "Ge": 0.035, "B": 0.05, "O": 0.053}, "rms_displacement_by_axis_at_298_K_Å": {"Li": {"c": 0.126, "perpendicular to c": 0.098}, "Ge": {"c": 0.066, "perpendicular to c": 0.061}, "B": {"c": 0.07, "perpendicular to c": 0.068}, "O": {"c": 0.084, "perpendicular to c": 0.074}}}, "ground_state": {"method": "r²SCAN", "program": "dft", "energy_above_hull_meV_per_atom": 0, "magnetic_order": "none"}, "notes_on_the_results": {"notes": ["The zone's boundary is listed only where a wave doubles the cell. The softest mode there has 51% of its kinetic energy on Ge and 39% on O. O moves furthest."]}, "run_times": {"this_property": ["r²SCAN single point, 117 runs: from 7 s (7 atoms, 128 k-points) to 27 s (28 atoms, 32 k-points) on 4 vCPUs (AMD EPYC), summing to 34 min.", "r²SCAN DFPT permittivity and Born charges with their ground state (7 atoms, 5×5×5 k-mesh, further k-points of its own for the field's response): 9 s on 4 vCPUs (AMD EPYC).", "phonopy, phonon spectrum and thermal properties from given force constants (7 atoms): 4 s on 4 vCPUs (Intel Xeon).", "phonopy, phonon density of states from given force constants (7 atoms): 3 s on 4 vCPUs (Intel Xeon).", "phonopy, phonon dispersion from given force constants (7 atoms): 2 s on 4 vCPUs (Intel Xeon).", "Together these used 2.3 vCPU-hours."]}}